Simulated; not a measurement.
{"material": "amorphous SiO₂/largely crystalline HfO₂ with an oxide layer of 75% Mg and 25% Ta", "family": "dipole layers between amorphous silica and largely crystalline hafnia", "design": {"dopant": "Mg", "codopant": "Ta", "share": 25}, "added_cations_1e14_per_cm2": {"Mg": 5.44, "Ta": 1.81}, "method": "Learned potentials made this structure. NEP89 quenched the two films, and PET-MAD relaxed them, and then, with every mass set to 25 u, melted the middle of the stack at 5000 K, held it at 3200 K for 4.5 ps, cooled it to 1400 K in 9 ps and then to 100 K, and relaxed it. r²SCAN at 500 eV (PAW, Γ point, dipole correction) then relaxed it for up to 12 steps, towards 0.12 eV/Å. Atoms tagged 0 stayed where the potentials put them, and those tagged 2 moved as one body. The undoped stacks' and crystalline oxides' values were calculated beforehand in the DFT code, with the same PAW files. A threshold shift is the vacuum step of a blank, which is the same stack with a layer of HfO₂, less this stack's.", "check_against_measurements": "This method missed its check: for six elements, differences between mean shifts were 0.32 V off, where 0.25 was allowed and predicting no change gives 0.44. That supports a large change's direction, and not its size. The other quantities are unchecked.", "limits": "There is no silicon channel, gate metal or fixed charge, and the layer was put at the interface by hand. The potentials have no explicit long-range electrostatics. PET-MAD's energies favour large dipoles more than r²SCAN's do, so it probably exaggerates differences between layers. The slab's free faces can set its gap. The melt's height is fixed by an assumed volume for each oxide, which the added thickness mostly repeats.", "note": "This is one small glass. Its step scatters from glass to glass by 0.6 to 1.2 V, depending on the layer, so only the mean of many is a prediction. A state's shares are as the DFT code divides it among the atoms, and another division would give other shares.", "zero_of_the_shifts": "The blank only adds HfO₂ to HfO₂, which should shift nothing, yet its vacuum step lies 0.26 ± 0.05 V from that of the stack with no layer, for an unknown cause. So the zero of these shifts is unsure by about that much, and those from the blank were mostly more negative than the measured ones.", "threshold_shift_of_all_cells_V": {"mean": -0.267, "standard_error": 0.081, "cells": 128, "mean_from_the_stack_with_no_layer": -0.003}, "r2SCAN": {"vacuum_step_hafnia_less_silica_eV": -0.306, "slab_gap_eV": 3.424, "highest_filled_state_shares": {"Si": 0.0, "O": 0.94, "Hf": 0.05, "Mg": 0.01, "Ta": 0.0}, "lowest_empty_state_shares": {"Si": 0.01, "O": 0.36, "Hf": 0.07, "Mg": 0.01, "Ta": 0.55}, "threshold_shift_V": -1.715, "largest_force_left_eV_per_angstrom": 0.812, "dopants": {"Mg": {"effective_coordination_number": 4.23, "oxygen_bond_angstrom": 2.027, "share_of_its_oxygens_on_Si": 0.21, "share_of_its_oxygens_on_Hf": 0.74}, "Ta": {"effective_coordination_number": 4.75, "oxygen_bond_angstrom": 1.919, "share_of_its_oxygens_on_Si": 0.22, "share_of_its_oxygens_on_Hf": 0.56}}, "Si_O_Si_bridges": 45, "oxygens_on_one_Si": 6, "O_O_bonds": 0}, "structure_from_the_learned_potentials": {"cell_angstrom": [10.5, 10.5, 28.0], "elements": "Si O O Si O O Si O O O O O O O O O O O Si Si O Si O O O O Si Si O O Si O O Si Si O Si O Si Si O O O O Si Si O O O O O O O Si Si O O O Si Si Si O O Si O O O Si O O O Si O Hf Hf O Hf O O O Hf O O Hf O O O O O O Hf Hf Hf O O O O Hf O Hf Hf O O Hf Hf O O Hf O Hf Hf O Hf O Hf O Hf O O O O O Hf O O Hf O O O Hf O O O O O O O O O O O Hf O Hf O Mg O Mg O O O Mg Mg O Ta O Mg Ta O Mg O O O", "tags": "1101100101110010011011110110010001000101000001111001001000110110100010101112221221122122211212112222111212211222211211112211221211212112212211121111111111111111111", "positions_angstrom": [[3.153, 10.234, 10.786], [3.467, 6.36, 9.805], [6.627, 9.704, 5.179], [8.748, 2.253, 11.765], [5.518, 5.278, 11.162], [6.718, 4.893, 7.373], [4.509, 2.993, 8.086], [5.879, 2.95, 8.972], [7.6, 8.615, 7.47], [7.228, 2.764, 12.071], [4.989, 2.473, 13.718], [7.492, 9.249, 10.073], [5.556, 5.339, 5.035], [1.045, 4.351, 5.696], [4.309, 9.845, 9.66], [8.348, 3.036, 8.036], [1.243, 9.675, 5.31], [7.639, 4.766, 9.866], [10.316, 6.521, 9.999], [0.204, 8.68, 6.086], [3.002, 9.363, 12.06], [8.72, 9.738, 11.009], [1.848, 10.182, 9.782], [10.118, 6.393, 11.6], [4.457, 6.346, 7.155], [9.711, 2.42, 13.072], [3.892, 5.666, 11.244], [7.862, 9.688, 6.256], [9.864, 2.401, 5.999], [0.148, 5.024, 9.513], [4.021, 10.445, 8.195], [7.293, 3.114, 5.588], [2.915, 6.08, 5.062], [0.311, 3.407, 9.568], [3.371, 5.82, 8.218], [4.822, 3.277, 6.506], [7.117, 3.914, 8.616], [9.936, 9.862, 9.982], [1.555, 5.878, 5.952], [6.821, 5.993, 10.531], [3.652, 4.265, 8.635], [3.831, 10.454, 5.075], [1.917, 5.953, 7.533], [3.85, 1.557, 8.285], [6.113, 4.17, 6.034], [2.714, 2.667, 11.481], [6.428, 7.051, 9.378], [8.959, 6.649, 13.978], [3.6, 1.342, 11.096], [1.891, 1.73, 5.928], [5.171, 9.845, 7.214], [1.489, 2.834, 10.489], [8.015, 0.734, 6.744], [0.844, 2.901, 6.432], [8.959, 7.108, 12.463], [9.223, 9.119, 5.578], [2.683, 10.059, 7.36], [0.941, 3.118, 8.046], [0.703, 9.166, 9.261], [7.64, 8.068, 8.972], [2.395, 0.167, 5.873], [3.764, 6.432, 12.641], [9.012, 8.713, 12.223], [8.362, 2.306, 6.565], [0.962, 7.642, 9.774], [4.749, 7.971, 5.156], [0.517, 7.113, 5.694], [4.431, 6.442, 5.541], [8.983, 7.158, 9.268], [0.293, 8.938, 7.693], [9.511, 2.767, 10.395], [5.069, 9.499, 5.615], [4.62, 2.244, 17.346], [6.102, 2.184, 18.789], [8.564, 10.224, 16.843], [3.662, 9.213, 21.145], [4.78, 7.465, 21.434], [6.145, 0.462, 22.906], [10.292, 9.155, 17.18], [3.661, 5.718, 21.146], [4.778, 0.464, 21.431], [2.814, 6.096, 18.115], [10.204, 0.456, 19.336], [7.443, 9.207, 22.535], [3.662, 2.216, 21.144], [7.987, 6.016, 16.92], [8.913, 5.711, 21.146], [6.189, 2.208, 20.948], [8.588, 0.458, 22.957], [3.491, 7.662, 15.324], [6.104, 9.586, 15.088], [2.195, 9.212, 22.539], [6.299, 9.22, 18.896], [3.338, 3.966, 22.958], [5.474, 9.966, 13.296], [6.996, 0.832, 15.579], [8.587, 3.956, 22.956], [4.777, 3.966, 21.432], [8.592, 7.46, 22.963], [7.44, 2.207, 22.532], [3.71, 0.342, 17.475], [7.991, 8.609, 18.244], [6.285, 4.81, 14.485], [2.192, 2.214, 22.534], [1.06, 5.558, 18.84], [0.896, 3.964, 22.908], [8.914, 9.207, 21.145], [0.913, 9.368, 18.763], [4.948, 3.877, 19.306], [10.032, 7.459, 21.437], [10.028, 3.959, 21.432], [0.943, 9.203, 20.954], [7.443, 5.708, 22.535], [5.018, 7.714, 19.158], [3.988, 7.524, 17.233], [3.344, 7.466, 22.965], [0.659, 2.227, 18.777], [3.572, 4.033, 15.524], [2.061, 3.706, 18.45], [4.893, 0.42, 19.253], [6.191, 9.206, 20.95], [6.15, 7.46, 22.908], [3.919, 4.318, 17.648], [10.033, 4.008, 19.272], [6.146, 3.962, 22.906], [2.192, 5.714, 22.538], [1.978, 0.835, 18.259], [0.939, 2.208, 20.95], [7.14, 3.324, 17.538], [8.927, 4.243, 17.338], [6.19, 5.709, 20.95], [4.996, 5.806, 16.792], [0.94, 5.708, 20.952], [10.454, 5.644, 17.24], [0.121, 7.45, 19.244], [3.338, 0.465, 22.956], [8.912, 2.207, 21.142], [3.476, 4.095, 11.479], [0.901, 7.459, 22.913], [0.897, 0.464, 22.907], [2.722, 9.003, 17.964], [7.349, 6.424, 15.102], [7.321, 0.587, 18.314], [10.028, 0.458, 21.432], [8.706, 3.616, 15.374], [4.413, 5.904, 14.767], [2.302, 2.406, 13.008], [3.939, 8.329, 13.358], [5.203, 9.357, 17.001], [9.691, 0.54, 15.288], [3.512, 0.71, 15.489], [9.35, 7.371, 17.556], [5.931, 4.02, 12.754], [1.364, 2.543, 15.301], [3.259, 2.384, 14.651], [7.545, 6.59, 11.819], [6.709, 2.883, 15.52], [10.065, 2.277, 14.978], [8.328, 0.657, 11.644], [5.946, 1.142, 12.515], [5.854, 7.55, 14.5], [7.844, 8.755, 15.658], [9.976, 2.405, 17.169]]}, "structure_after_r2SCAN": {"cell_angstrom": [10.5, 10.5, 28.0], "elements": "Si O O Si O O Si O O O O O O O O O O O Si Si O Si O O O O Si Si O O Si O O Si Si O Si O Si Si O O O O Si Si O O O O O O O Si Si O O O Si Si Si O O Si O O O Si O O O Si O Hf Hf O Hf O O O Hf O O Hf O O O O O O Hf Hf Hf O O O O Hf O Hf Hf O O Hf Hf O O Hf O Hf Hf O Hf O Hf O Hf O O O O O Hf O O Hf O O O Hf O O O O O O O O O O O Hf O Hf O Mg O Mg O O O Mg Mg O Ta O Mg Ta O Mg O O O", "tags": "1101100101110010011011110110010001000101000001111001001000110110100010101112221221122122211212112222111212211222211211112211221211212112212211121111111111111111111", "positions_angstrom": [[3.11, 10.286, 10.773], [3.398, 6.41, 9.759], [6.627, 9.704, 5.179], [8.705, 2.429, 11.689], [5.429, 5.431, 11.137], [6.718, 4.893, 7.373], [4.509, 2.993, 8.086], [5.88, 2.944, 8.973], [7.6, 8.615, 7.47], [7.186, 2.982, 11.97], [4.929, 2.788, 13.687], [7.427, 9.35, 10.028], [5.556, 5.339, 5.035], [1.045, 4.351, 5.696], [4.256, 9.843, 9.665], [8.348, 3.036, 8.036], [1.243, 9.675, 5.31], [7.553, 4.842, 9.845], [10.258, 6.59, 10.073], [0.204, 8.68, 6.086], [2.887, 9.442, 12.053], [8.656, 9.898, 10.934], [1.8, 10.249, 9.769], [9.983, 6.467, 11.669], [4.457, 6.346, 7.155], [9.681, 2.654, 12.957], [3.788, 5.688, 11.185], [7.862, 9.688, 6.256], [9.864, 2.401, 5.999], [0.195, 5.117, 9.565], [4.021, 10.445, 8.195], [7.293, 3.114, 5.588], [2.915, 6.08, 5.062], [0.31, 3.486, 9.552], [3.371, 5.82, 8.218], [4.822, 3.277, 6.506], [7.117, 3.914, 8.616], [9.857, 9.985, 9.87], [1.555, 5.878, 5.952], [6.738, 6.095, 10.466], [3.652, 4.265, 8.635], [3.831, 10.454, 5.075], [1.917, 5.953, 7.533], [3.85, 1.557, 8.285], [6.113, 4.17, 6.034], [2.69, 2.704, 11.426], [6.359, 7.135, 9.302], [8.631, 6.952, 13.981], [3.618, 1.388, 11.076], [1.891, 1.73, 5.928], [5.171, 9.845, 7.214], [1.44, 2.802, 10.46], [8.015, 0.734, 6.744], [0.844, 2.901, 6.432], [8.814, 7.278, 12.45], [9.223, 9.119, 5.578], [2.683, 10.059, 7.36], [0.941, 3.118, 8.046], [0.647, 9.233, 9.268], [7.605, 8.13, 8.984], [2.395, 0.167, 5.873], [3.485, 6.41, 12.56], [8.978, 8.858, 12.126], [8.362, 2.306, 6.565], [0.882, 7.737, 9.868], [4.749, 7.971, 5.156], [0.517, 7.113, 5.694], [4.431, 6.442, 5.541], [8.93, 7.201, 9.309], [0.293, 8.938, 7.693], [9.466, 2.925, 10.32], [5.069, 9.499, 5.615], [4.203, 2.526, 17.002], [5.7, 2.48, 18.537], [8.086, 10.491, 16.651], [3.235, 9.552, 20.904], [4.353, 7.804, 21.193], [5.718, 0.801, 22.665], [9.869, 9.47, 16.955], [3.234, 6.057, 20.904], [4.35, 0.803, 21.19], [2.432, 6.387, 17.934], [9.791, 0.798, 19.08], [7.016, 9.546, 22.293], [3.235, 2.555, 20.902], [7.616, 6.318, 16.698], [8.486, 6.05, 20.904], [5.762, 2.547, 20.706], [8.16, 0.797, 22.715], [2.884, 7.605, 15.186], [5.631, 10.023, 14.756], [1.768, 9.551, 22.297], [5.871, 9.487, 18.674], [2.911, 4.304, 22.716], [5.585, 10.373, 12.931], [6.644, 1.111, 15.512], [8.16, 4.295, 22.714], [4.35, 4.305, 21.19], [8.165, 7.798, 22.721], [7.013, 2.546, 22.291], [3.338, 0.554, 17.259], [7.551, 8.866, 17.983], [6.013, 5.238, 14.366], [1.765, 2.553, 22.292], [0.657, 5.876, 18.614], [0.469, 4.303, 22.666], [8.487, 9.546, 20.904], [0.498, 9.705, 18.516], [4.549, 4.143, 19.054], [9.604, 7.798, 21.196], [9.6, 4.298, 21.191], [0.516, 9.542, 20.713], [7.015, 6.047, 22.293], [4.567, 8.013, 18.989], [3.576, 7.779, 17.013], [2.917, 7.805, 22.723], [0.339, 2.54, 18.59], [3.212, 4.294, 15.333], [1.694, 4.029, 18.275], [4.462, 0.741, 18.991], [5.764, 9.544, 20.709], [5.723, 7.798, 22.667], [3.513, 4.626, 17.438], [9.638, 4.328, 19.016], [5.719, 4.301, 22.665], [1.765, 6.053, 22.296], [1.63, 1.115, 18.1], [0.512, 2.547, 20.708], [6.831, 3.581, 17.33], [8.588, 4.556, 17.039], [5.763, 6.048, 20.708], [4.658, 6.09, 16.634], [0.513, 6.047, 20.711], [10.104, 5.962, 16.982], [-0.282, 7.773, 19.002], [2.911, 0.804, 22.715], [8.484, 2.546, 20.901], [3.47, 4.099, 11.326], [0.474, 7.798, 22.672], [0.469, 0.803, 22.666], [2.271, 9.289, 17.63], [6.905, 6.951, 14.985], [6.915, 0.859, 18.172], [9.601, 0.797, 21.191], [8.442, 3.788, 15.128], [4.065, 6.016, 14.628], [2.282, 2.507, 12.952], [3.39, 8.246, 13.362], [4.805, 9.568, 16.836], [9.299, 0.811, 15.114], [3.574, 0.738, 15.198], [8.98, 7.668, 17.34], [5.977, 4.307, 12.741], [1.283, 2.427, 15.212], [3.16, 2.547, 14.614], [7.436, 6.74, 11.743], [6.457, 3.104, 15.334], [9.907, 2.462, 14.886], [8.336, 0.848, 11.515], [5.734, 1.554, 12.192], [5.27, 7.965, 14.326], [7.344, 9.076, 15.408], [9.783, 2.787, 16.913]]}, "run_times": ["melt and quench of 2 cells with the learned potential PET-MAD, 64 runs (163 atoms): 2,509 to 5,820 s each on 4 vCPUs (AMD EPYC, Intel Xeon).", "r²SCAN relaxation, 128 runs (163 atoms): 96 to 949 s each on 16 vCPUs (AMD EPYC, Intel Xeon).", "HSE06 single point, 4 runs (163 atoms): 372 to 1,101 s each on 16 vCPUs (AMD EPYC, Intel Xeon)."]}